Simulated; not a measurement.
{"formula": "SrGe3Se4", "space_group": "Pm", "property": "spin–orbit splittings at the band edges", "method": {"name": "r²SCAN with spin–orbit coupling", "program": "dft", "known_error": "In our tests on 11 semiconductors with no atom heavier than tellurium, r²SCAN's split-off energies were typically 5% under the measured ones (in Carrier and Wei, arXiv:cond-mat/0403409), while its gaps are usually too narrow, and its spin splittings have had only one test against measurement (Sakano et al., arXiv:1205.3005)."}, "notes": ["The bands, and so the gap, were made self-consistent with spin–orbit coupling, with no atom moved.", "Coordinates of k are in the reciprocal axes of the conventional cell."], "caution": "The crystal's structure or ground state is in some doubt; see the notes after the results.", "structure": {"cell": {"a": 4.351, "b": 3.996, "c": 11.337, "beta": 89.88}, "sites": [["Sr", "1a", 0, 0, 0], ["Ge", "1a", 0.22, 0, 0.4945], ["Ge", "1b", 0.5485, 0.5, 0.2872], ["Ge", "1b", 0.8113, 0.5, 0.7707], ["Se", "1a", 0.4437, 0, 0.7726], ["Se", "1a", 0.9353, 0, 0.2883], ["Se", "1b", 0.4992, 0.5, 0.07], ["Se", "1b", 0.8715, 0.5, 0.5558]], "relaxed_in": "r²SCAN+rVV10", "starting_structure": "a calculated one from the Open Quantum Materials Database"}, "values": {"r²SCAN_gap_without_the_coupling_eV": 0.69, "r²SCAN_gap_with_the_coupling_eV": 0.66, "valence_top_at": "near k = (0.5, 0.02, 0)", "conduction_bottom_at": "near k = (0.5, 0.01, 0.01)", "valence_spin_splitting_meV": 33, "valence_spin_splitting_coefficient_α_eV_Å": 0.53, "conduction_spin_splitting_meV": 16, "conduction_spin_splitting_coefficient_α_eV_Å": 0.48}, "ground_state": {"method": "r²SCAN+rVV10", "program": "dft", "energy_above_hull_meV_per_atom": 76, "magnetic_order": "none"}, "notes_on_the_results": {"notes": ["Without the coupling, neither edge is a threefold level that lies clear of the other bands, so no split-off energy is given.", "Spins at the valence edge: the band's two branches lie 33 meV apart. The edge lies 0.033 Å⁻¹ from the zone-boundary point k = (0.5, 0, 0), where time reversal makes them meet, and 11 meV higher than the band there. Near that point they part by 2αk, with a linear coefficient α of 0.53 eV Å along [0 1 0], 0.29 roughly along [3 0 1], and next to nothing at right angles to both. The spins mix Rashba's pattern with Dresselhaus's. Their component along any one axis makes up at most 75% of their squared length, with each direction of k weighted by its splitting squared. Rashba's pattern makes up 39% of the spins' squared length, with the same weights.", "Spins at the conduction edge: the band's two branches lie 16 meV apart. The edge lies 0.017 Å⁻¹ from the zone-boundary point k = (0.5, 0, 0), where time reversal makes them meet, and 4.0 meV lower than the band there. Near that point they part by 2αk, with a linear coefficient α of 0.48 eV Å along [0 1 0], 0.18 roughly along [3 0 −1], and next to nothing at right angles to both. The spins mix Rashba's pattern with Dresselhaus's. Their component along any one axis makes up at most 87% of their squared length, with each direction of k weighted by its splitting squared. Rashba's pattern makes up 38% of the spins' squared length, with the same weights.", "The remaining notes are on the crystal's structure and ground state.", "At its size, the gap in r²SCAN+rVV10 is typically 20 to 40% too narrow, by our tests, and can be under half the real one."]}, "run_times": {"this_property": ["r²SCAN single point, 2 runs (8 atoms): 18 s (50 k-points) and 25 s (196 k-points) on 4 vCPUs.", "r²SCAN single point with band energies (8 atoms, 120 k-points, bands at 196 k-points): 18 s on 16 vCPUs (AMD EPYC).", "r²SCAN single point with band energies (8 atoms, 120 k-points, bands at 5 k-points): 18 s on 4 vCPUs (AMD EPYC).", "r²SCAN+SOC single point with band energies (8 atoms, 72 k-points, with a search for the band edges over many further k-points): 55 s on 16 vCPUs (AMD EPYC).", "Together these used 24 vCPU-minutes."]}}